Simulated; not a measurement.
{"formula": "CuB2O4", "space_group": "I-42d", "property": "band gap and magnetic moments under pressure", "method": {"name": "r²SCAN, from cells of slightly less and more volume with the shape and atoms relaxed, at 0 K", "program": "dft", "known_error": "In our tests of r²SCAN on nine mostly stiff crystals without moments, the gap's dE/d ln V was on average 1.0 eV from the measured one and its dE/dP 7 meV per GPa, though a soft crystal's error per GPa can be many times that, and those tests say nothing of a magnet's slopes."}, "notes": ["The remaining notes are on the crystal's structure and ground state.", "r²SCAN can choose the wrong magnetic order, or give one to a crystal that really has none."], "caution": "Some of these results are doubtful; see the notes after them.", "structure": {"cell": {"a": 11.483, "c": 5.626}, "sites": [["Cu", "4a", 0, 0, 0], ["Cu", "8d", 0.4182, 0.25, 0.125], ["B", "8d", 0.9995, 0.25, 0.125], ["B", "16e", 0.1477, 0.6851, 0.4473], ["O", "8d", 0.2528, 0.25, 0.125], ["O", "8d", 0.5837, 0.25, 0.125], ["O", "16e", 0.0697, 0.6588, 0.2448], ["O", "16e", 0.074, 0.1879, 0.2979]], "relaxed_in": "r²SCAN", "starting_structure": "a measured one from the Crystallography Open Database"}, "values": {"gap_slope_with_pressure_meV_per_GPa": 0.2, "gap_slope_with_log_volume_eV": -0.04, "least_direct_gap_slope_with_log_volume_eV": -0.11, "log_moment_slope_with_log_volume": 0.01, "hydrostatic_bulk_modulus_GPa": 189}, "ground_state": {"method": "r²SCAN", "program": "dft", "energy_above_hull_meV_per_atom": 0, "band_gap_eV": 1.44, "magnetic_order": "ferrimagnetic", "kind_of_order_is_decided_in_this_method": false}, "notes_on_the_results": {"notes": ["With 2% less and more volume (steps of 0.02 in ln V), and the shape and atoms relaxed, in the same magnetic order, the pressure changes by +3.94 and −3.63 GPa, which is a bulk modulus of 189 GPa. Each 1% of volume changes a by 0.30% and c by 0.40%.", "The r²SCAN gap changes by −1 meV when squeezed and by −3 meV when stretched, so dE/d ln V is −0.04 eV and dE/dP is 0.2 meV per GPa. The two sides differ, so that slope is rough.", "The least direct gap changes by 0 meV when squeezed and by −4 meV when stretched, so its dE/d ln V is −0.11 eV and its dE/dP is 0.6 meV per GPa. The two sides differ, so that slope is rough.", "The integral of the spin density's size, which is 0.15 μB per atom, changes by −0.02% when squeezed and by 0.00% when stretched, so d ln m/d ln V is 0.01. The net moment doesn't change.", "A slope of under 1 eV in the volume is within the method's error, so even its sign is unsure.", "The remaining notes are on the crystal's structure and ground state.", "The magnetic order is undecided, since the lowest states are too close to rank with confidence.", "The gap depends on the order: in r²SCAN and on the same k-points, another state, with opposed spins and no net moment, has a gap that is 0.13 eV wider.", "Without a U, the gap in r²SCAN of a compound with moments on an open d shell can be several times too narrow."]}, "run_times": {"this_property": ["r²SCAN relaxation in a fixed cell, 5 runs (42 atoms, 160 k-points, spin-polarised): from 62 s (3 steps) to 2.8 min (5 steps) on 16 vCPUs (AMD EPYC), summing to 9.6 min.", "r²SCAN single point with band energies, 3 runs (42 atoms, 160 k-points, spin-polarised): from 55 s (bands at 21 k-points) to 69 s (bands at 36 k-points) on 16 vCPUs (AMD EPYC), summing to 3.2 min.", "Together these used 3.4 vCPU-hours."]}}